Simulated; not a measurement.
{"formula": "Rb3CePm2S6", "space_group": "C2/m", "property": "effective masses", "method": {"name": "r²SCAN+rVV10 without spin–orbit coupling or phonons, as the bare bands' conductivity masses, averaged over each edge's carriers at 300 K", "program": "Our DFT code and BoltzTraP2 26.3.1", "known_error": "We have no test on magnets or on bands as narrow as its holes', whose masses depend strongly on the functional, and whose real carriers often hop as small polarons."}, "notes": ["A carrier's mass is the harmonic mean over directions.", "The distance to the next band is the least at one k-point, among the states within 0.1 eV of the edge.", "A density-of-states mass is that of one band with both spins which would hold as many carriers.", "Real 4f levels, which are left out, can lie within the gap, and then take the place of a band edge.", "The moments are held in their order, which a real crystal may have lost at 300 K. Another order, even of nearly the same energy, can halve or double a heavy mass.", "Values are capped at 50 mₑ. A heavier mass is only rough, and the interpolation's noise can make it far too light.", "Coordinates of k are in the reciprocal axes of the conventional cell.", "The remaining notes are on the crystal's structure and ground state.", "Pm is calculated as trivalent, with its 4f electrons held in the core, so their moment and levels are left out. Its PAW file is pslibrary's, regenerated with an added f projector that was set by agreement with VASP.", "r²SCAN leaves the 4f electron of trivalent Ce at the Fermi level, which can make an insulator a metal. A partly filled 4f shell has several states in r²SCAN, and a calculation can end in one that is up to 0.1 eV per atom above the lowest.", "Beside the open 4f shell of trivalent Ce, Eu or Yb, the gap in r²SCAN+rVV10 usually opens at the 4f levels, and was 4 to 8 times too narrow in our tests on five oxides.", "r²SCAN+rVV10 can choose the wrong magnetic order, or give one to a crystal that really has none."], "caution": "Some of these results are doubtful; see the notes after them.", "values": {"electron_mass_mₑ": 0.68, "electron_masses_by_direction_mₑ": {"along b": 0.65, "along a": 0.65, "normal to the ab plane": 0.73}, "electron_density_of_states_mass_mₑ": 1.0, "effective_density_of_conduction_states_at_300_K_per_cm3": 2.6e+19, "conduction_bottom_at": "zone-boundary point k = (0, 1, 0)", "distance_to_the_next_conduction_band_of_its_spin_eV": 0.2, "distance_to_the_conduction_bottom_of_the_other_spin_eV": 0.05, "hole_mass_mₑ": "over 50", "hole_masses_by_direction_mₑ": {"at 19° from a": "over 50", "along b": "over 50", "at 19° from the normal to the ab plane": "over 50"}, "hole_density_of_states_mass_mₑ": 19, "effective_density_of_valence_states_at_300_K_per_cm3": 2.1e+21, "valence_top_at": "Γ", "distance_to_the_next_valence_band_of_its_spin_eV": 1.97, "distance_to_the_valence_top_of_the_other_spin_eV": 1.94}, "structure": {"cell": {"a": 7.253, "b": 12.563, "c": 7.991, "beta": 107.61}, "sites": [["Rb", "2a", 0, 0, 0], ["Rb", "4g", 0, 0.3337, 0], ["Ce", "2d", 0, 0.5, 0.5], ["Pm", "4h", 0, 0.1666, 0.5], ["S", "4i", 0.2301, 0, 0.699], ["S", "8j", 0.2345, 0.3319, 0.699]], "relaxed_in": "r²SCAN+rVV10", "starting_structure": "a calculated one from the Alexandria database"}, "ground_state": {"method": "r²SCAN+rVV10", "program": "our DFT code", "energy_above_hull_meV_per_atom": 0, "magnetic_order_without_the_4f_moments_of_Pm": "ferromagnetic", "kind_of_order_is_decided_in_this_method": false}, "notes_on_the_results": {"notes": ["The valence band comes within 0.02 eV of its top at the zone-boundary point k = (0, 1, 0) too.", "Holes, whose edge lies at Γ: 610 mₑ at 19° from a, 690 along b and 1100 at 19° from the normal to the ab plane, with a harmonic mean of 750. Their band comes within 0.02 eV of that edge at the zone-boundary point k = (0, 1, 0), where the gap counts as direct. Their density-of-states mass, that of one band with both spins which would hold as many carriers as all their valleys do, is 19.1 mₑ. At the edge's own wavevector, the next band of its spin lies 1.97 eV lower. Among the states within 0.1 eV of the edge, that vertical distance is no smaller. The other spin's edge lies about 1.94 eV lower.", "The gap of these bands, 0.71 eV, is well under HSE06's, 2.89, so their edges may be other states than the real ones, or have other shapes.", "The conduction band may be cerium's 4f, which r²SCAN misplaces.", "The remaining notes are on the crystal's structure and ground state.", "The magnetic order is undecided, since the lowest states are too close to rank with confidence. The spins lie 7.3 Å or more apart and hardly couple, so they would be paramagnetic at all but the lowest temperatures."]}, "run_times": {"this_property": ["Our DFT code, r²SCAN+rVV10 single point with band energies, 6 runs (12 atoms, 108 k-points, spin-polarised): from 24 s (bands at 53 k-points) to 2.0 min (bands at 267 k-points) on 16 vCPUs, summing to 7.7 min.", "BoltzTraP2, band interpolation and Boltzmann transport (12 atoms, 9 bands, 539 irreducible k-points): 23 s on 4 vCPUs (AMD EPYC).", "Together these used 2.1 vCPU-hours."]}}